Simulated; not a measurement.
{"formula": "Cu2MgSiSe2S2", "space_group": "C2", "property": "piezoelectric response", "method": {"name": "r²SCAN, from the Berry phases and stresses of strained cells, the Born charges and the vibrations at Γ, at 0 K", "program": "dft", "known_error": "In our tests of r²SCAN on three crystals like wurtzite, d₃₃ was 2 to 20% from the measured one, and a soft crystal's coefficients, or those whose electrons' and atoms' parts largely cancel, can be much further off."}, "notes": ["The coefficients are the independent ones of one domain, in Voigt's notation, with x along a and y in the plane of a and b. e is for a held strain, and d for a free crystal.", "The remaining notes are on the crystal's structure and ground state.", "r²SCAN puts Cu's and Ag's filled d levels too high, so such a compound's gap is typically 0.6 to 1.1 eV too narrow, and can close."], "caution": "Some of these results are doubtful; see the notes after them.", "structure": {"cell": {"a": 11.84, "b": 5.529, "c": 5.541, "beta": 117.09}, "sites": [["Cu", "4c", 0.2504, 0, 0.2787], ["Mg", "2a", 0, 0.5118, 0], ["Si", "2b", 0, 0.9853, 0.5], ["Se", "4c", 0.1303, 0.2221, 0.8578], ["S", "4c", 0.1239, 0.7693, 0.3985]], "relaxed_in": "r²SCAN", "starting_structure": "a calculated one from the Open Quantum Materials Database"}, "values": {"largest_longitudinal_e_C_per_m2": 0.21, "largest_longitudinal_d_pC_per_N": 2.6, "largest_shear_d_pC_per_N": 5.9, "size_of_hydrostatic_d_pC_per_N": 0.1, "largest_longitudinal_g_mV_m_per_N": 33.8, "largest_thickness_coupling_k2_percent": 0.4, "largest_shear_thickness_coupling_k2_percent": 1.3, "largest_clamped_film_e31f_C_per_m2": 0.23, "largest_harvesting_figure_GPa": 0.7, "e_C_per_m2": {"e14": 0.13, "e16": -0.18, "e21": -0.11, "e22": -0.03, "e23": 0.12, "e25": 0.05, "e34": 0.16, "e36": 0.05}, "d_pC_per_N": {"d14": 3.4, "d16": -4.5, "d21": -1.4, "d22": -0.7, "d23": 2.0, "d25": 0.7, "d34": 4.0, "d36": 1.2}, "elastic_constants_GPa": {"C11": 109, "C12": 61.7, "C13": 46.1, "C22": 101, "C23": 63.7, "C33": 112, "C44": 39.3, "C55": 25.8, "C66": 40.0, "C15": -12.8, "C25": -1.5, "C35": 7.3, "C46": 0.8}}, "ground_state": {"method": "r²SCAN", "program": "dft", "energy_above_hull_meV_per_atom": 22, "magnetic_order": "none"}, "notes_on_the_results": {"notes": ["The longitudinal e is largest in size along (x, y, z) = (−0.78, 0.59, 0.19), at −0.21 C/m². Of that, +0.61 comes from the electrons with the atoms held, and −0.82 from the atoms' shifts.", "A plate's most nearly longitudinal thickness vibration has a coupling k² of up to 0.4%, with the plate's normal along (x, y, z) = (−0.79, 0.58, 0.17). Along it, the static permittivity with the cell held is 8.7, and the stiffness against stretching is 126 GPa. A shear thickness vibration's k² is up to 1.3%, with the normal along (x, y, z) = (−0.97, 0.00, 0.25). Its motion is along (x, y, z) = (0.00, 1.00, 0.00), with an e of 0.20 C/m² in size and a stiffness at zero field of 39.5 GPa. The static permittivity along that normal is 8.7.", "In a film that its substrate holds in the plane, the transverse coefficient e₃₁,f, which is the charge on its faces for a stretch in the plane, is up to 0.23 C/m² in size, with the film's normal along (x, y, z) = (0.87, 0.06, 0.49). With that normal, e₃₁,f is +0.23 C/m² for a stretch along (x, y, z) = (−0.39, 0.70, 0.60), against −0.22 for one across that. Of the +0.23, −0.48 comes from the electrons with the atoms held, and +0.71 from the atoms' shifts. The harvesting figure e₃₁,f²/ε is up to 0.7 GPa, with the normal along (x, y, z) = (0.87, 0.06, 0.49), where the film's relative permittivity is 8.9.", "In size, the largest longitudinal d is 2.6 pC/N, along (x, y, z) = (−0.77, 0.61, 0.16). The largest voltage coefficient g of a plate with electrodes on its faces, which is d over the free crystal's permittivity, both along its normal, is 33.8 mV m/N, along (x, y, z) = (−0.77, 0.61, 0.17). The largest shear coefficient of any cut is 5.9 pC/N in size, with the field along (x, y, z) = (0.86, 0.00, 0.51), and the shear in the plane normal to the field. The hydrostatic coefficient, which is the polarisation that an equal pressure on all sides gives, is 0.1 pC/N in size. For a field along the polar axis, in whichever sense gives the larger result, the least of the three principal strain coefficients is −1.4 pC/N.", "The electrons' and the atoms' parts largely cancel, so e and the figures that follow from it are rough."]}, "run_times": {"this_property": ["r²SCAN DFPT Γ-point phonons, permittivity and Born charges with their ground state (8 atoms, 96 k-points, further k-points of its own for the field's response): 3.7 min on 4 vCPUs (Intel Xeon Platinum 8175M).", "r²SCAN single point with Berry-phase polarisation, 9 runs (8 atoms, 6×6×6 k-mesh): 58 s to 1.9 min each on 4 vCPUs (AMD EPYC), summing to 13 min.", "Together these used 67 vCPU-minutes."]}}